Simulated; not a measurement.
{"formula": "NaYPaS4", "space_group": "Imma", "property": "band gap", "method": {"name": "HSE06, without phonons or spin–orbit coupling", "program": "dft", "known_error": "We have no test on such magnets, and in our tests on four magnetic dioxides of actinides HSE06 missed the measured gap by 0.3 eV on average."}, "notes": ["HSE06 with spin–orbit coupling isn't set up here for magnets.", "Spin–orbit coupling, which is left out, splits a partly filled f shell, and may change this gap markedly.", "The remaining notes are on the crystal's structure and ground state.", "Few compounds of Pa have been made, so a missing competing phase is likelier than usual.", "A partly filled 5f shell has several states in r²SCAN, and a calculation can end in one that is up to 0.1 eV per atom above the lowest, with another gap and another ranking of the magnetic orders.", "r²SCAN puts the filled 5f levels of protactinium too high and the empty ones too low, so the real gap may be much wider than r²SCAN's.", "The ground state's two gaps alone don't show whether spin–orbit coupling has inverted the bands.", "r²SCAN+rVV10 can choose the wrong magnetic order, or give one to a crystal that really has none."], "caution": "The crystal's structure or ground state is in some doubt; see the notes after the results.", "structure": {"cell": {"a": 8.022, "b": 8.303, "c": 11.428}, "sites": [["Na", "4e", 0, 0.25, 0.6347], ["Y", "4c", 0.25, 0.25, 0.25], ["Pa", "4a", 0, 0, 0], ["S", "8h", 0, 0.0262, 0.2375], ["S", "8i", 0.2263, 0.25, 0.0093]], "relaxed_in": "r²SCAN+rVV10", "starting_structure": "a calculated one from the Alexandria database"}, "values": {"band_gap_eV": 1.75, "gap_type": "direct", "valence_top_at": "Γ", "conduction_bottom_at": "Γ", "least_direct_gap_eV": 1.75, "band_gap_with_spin_orbit_eV": null}, "ground_state": {"method": "r²SCAN+rVV10", "program": "dft", "energy_above_hull_meV_per_atom": 80, "band_gap_eV": 0.43, "band_gap_with_spin_orbit_eV": 0.26, "magnetic_order": "ferromagnetic", "kind_of_order_is_decided_in_this_method": false}, "notes_on_the_results": {"notes": ["Both edges belong to the majority spin.", "The remaining notes are on the crystal's structure and ground state.", "The ground state's moments on protactinium are the spins alone, without the orbital moments that spin–orbit coupling brings. The real moments on protactinium, and their order, may be quite different, or they may vanish.", "The magnetic order is undecided, since the lowest states are too close to rank with confidence.", "The gap depends on the order: in r²SCAN+rVV10 and on the same k-points, another state, with opposed spins and no net moment, has a gap that is 0.17 eV wider."]}, "run_times": {"this_property": ["HSE06 single point with band energies, 2 runs (14 atoms, 3×3×3 k-mesh, bands at 5 k-points, spin-polarised): 3.6 to 3.7 min each on 16 vCPUs (Intel Xeon).", "PBEsol+U single point, 2 runs (14 atoms, 2×2×2 k-mesh, spin-polarised): 16 s to 1.9 min each on 4 vCPUs (Intel Xeon).", "PBEsol+U search for the lowest filling of the orbitals (14 atoms, 2×2×2 k-mesh, spin-polarised, light settings): 22 s on 4 vCPUs (Intel Xeon).", "Together these used 2.1 vCPU-hours."]}}